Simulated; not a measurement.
{"formula": "Re3IBr8", "space_group": "Cm", "property": "relaxed structure and formation energy", "method": {"name": "r²SCAN+rVV10", "program": "our DFT code", "known_error": "On layered crystals in our tests, it missed measured formation enthalpies by 0.08 eV per atom and volumes by 1.9% on average. Its competing phases and elements may have used any of our builds. Put on one zero, their energies agreed within 0.13 meV per atom in nine of ten, but about one magnetic run in fifty ended in another state."}, "notes": ["A learned potential took the relaxation's first steps, and DFT finished it. No distortion of lower symmetry was looked for, except any that an order of spins or orbitals brings, so the crystal may be unstable against one.", "The values with spin–orbit coupling rest on a further run, with no atom moved. All the others leave it out. In our tests on six compounds, our DFT code and VASP differed by 0.01 eV per atom on average in the coupling's effect on the formation energy.", "The hull is built from a list of measured and predicted phases of these elements, in the same method. Most of those were relaxed by a learned potential and then loosely by DFT, which in a few left the potential's cell as it was.", "In our tests the cohesive energies of 22 transition metals missed by 0.4 eV per atom on average, and a compound carries its elements' errors in proportion.", "A label such as Re1 counts that element's sites, in the structure's order.", "The formation energy is relative to hcp Re, solid I₂ and solid Br₂.", "Our list of phases has no other structure of this formula, so none was compared."], "caution": "Some of these results are doubtful; see the notes after them.", "values": {"formation_energy_eV_per_atom": -0.398, "energy_above_hull_meV_per_atom": 0, "cohesive_energy_eV_per_atom": 3.51, "band_gap_eV": 0.95, "gap_is_direct": true, "least_direct_gap_eV": 0.95, "density_g_per_cm3": 5.94, "volume_Å3_per_atom": 30.85, "magnetic_order": "none", "formation_energy_with_spin_orbit_eV_per_atom": -0.379, "band_gap_with_spin_orbit_eV": 0.93, "least_direct_gap_with_spin_orbit_eV": 0.93, "dimensions_of_bonding": 2, "is_polar": true, "nearest_neighbours_Å": {"Re–Br": 2.41, "Re–I": 2.73}, "neighbours": {"Re1 and Re3": "5 Br at 2.41 to 2.80 Å and 2 Re at 2.43 Å", "Re2": "3 Br (1 at 2.42, 1 at 2.53 and 1 at 2.80 Å), 2 Re at 2.44 Å and 2 I at 2.74 Å", "Re4": "4 Br at 2.42 to 2.80 Å, 2 Re at 2.43 and 2.44 Å and 1 I at 2.73 Å", "I": "2 Re at 2.73 and 2.74 Å (53° apart)", "Br1, Br2, Br10 and Br11": "2 Re at 2.52 to 2.80 Å (104° apart)", "Br3, Br6, Br8 and Br9": "1 Re at 2.41 to 2.42 Å", "Br4, Br5 and Br7": "2 Re at 2.55 to 2.56 Å (57° apart)"}, "lowest_mixture_of_other_formulas": [{"formula": "ReBr3", "space_group": "R-3m", "share_of_atoms": 0.889, "formation_energy_eV_per_atom": -0.439, "structure_is_by_analogy": true}, {"formula": "ReI3", "space_group": "P2_1/m", "share_of_atoms": 0.111, "formation_energy_eV_per_atom": -0.072, "structure_is_from": "the Materials Project"}], "energy_above_that_mixture_meV_per_atom": 0}, "structure": {"cell": {"a": 16.159, "b": 10.6, "c": 9.837, "beta": 118.48}, "sites": [["Re", "2a", 0, 0, 0], ["Re", "2a", 0.2949, 0, 0.2541], ["Re", "4b", 0.3865, 0.3853, 0.7735], ["Re", "4b", 0.4094, 0.1147, 0.4814], ["I", "4b", 0.2833, 0.2577, 0.2408], ["Br", "2a", 0.1411, 0, 0.9552], ["Br", "2a", 0.1532, 0, 0.2992], ["Br", "2a", 0.3705, 0, 0.0933], ["Br", "2a", 0.5299, 0, 0.7251], ["Br", "2a", 0.7676, 0, 0.5306], ["Br", "2a", 0.9249, 0, 0.1605], ["Br", "4b", 0.0049, 0.2409, 0.0062], ["Br", "4b", 0.0306, 0.3387, 0.4115], ["Br", "4b", 0.2645, 0.339, 0.8411], ["Br", "4b", 0.3144, 0.1583, 0.6198], ["Br", "4b", 0.4842, 0.34, 0.6409]], "relaxed_in": "r²SCAN+rVV10", "before_relaxation": {"source": "a guess, made by putting other elements into another crystal's structure, and relaxing or resizing it with learned potentials", "space_group": "Cm", "cell": {"a": 16.812, "b": 10.782, "c": 10.035, "beta": 119.44}, "sites": [["Re", "2a", 0, 0, 0], ["Re", "2a", 0.2937, 0, 0.2574], ["Re", "4b", 0.3867, 0.3872, 0.7766], ["Re", "4b", 0.405, 0.113, 0.4845], ["I", "4b", 0.2849, 0.2536, 0.2422], ["Br", "2a", 0.1369, 0, 0.9571], ["Br", "2a", 0.1551, 0, 0.2969], ["Br", "2a", 0.3653, 0, 0.0987], ["Br", "2a", 0.5215, 0, 0.7284], ["Br", "2a", 0.7682, 0, 0.5367], ["Br", "2a", 0.9316, 0, 0.1628], ["Br", "4b", 0.0039, 0.237, 0.0066], ["Br", "4b", 0.0245, 0.3417, 0.4239], ["Br", "4b", 0.2706, 0.3402, 0.8447], ["Br", "4b", 0.3137, 0.1605, 0.6188], ["Br", "4b", 0.4776, 0.3397, 0.6423]]}}, "notes_on_the_results": {"notes": ["Through their 5 Br, Re1 and Re3 each share an edge with 1 Re, and corners with 2 Re (Re–Br–Re 57°). Through its 2 I and 3 Br, Re2 shares an edge with 1 Re, and corners with 2 Re (Re–I–Re 53°). Through its 1 I and 4 Br, Re4 shares an edge with 1 Re, and corners with 2 Re (Re–Br/I–Re 53 to 57°).", "The strongest bonds, judged by their lengths, form layers, and the shortest contact between those is I–Br at 3.77 Å.", "No lower state came from starting with parallel or opposed spins.", "The band gap is direct, at the zone-boundary point k = (1, 0, 0). Here k is in the reciprocal axes of the conventional cell.", "At its size, the gap in r²SCAN+rVV10 is typically 20 to 40% too narrow, by our tests, and can be under half the real one."]}, "run_times": {"relaxation_and_ground_state": ["The learned potential PET-MAD, first guess at the structure, which DFT may not use (24 atoms): 14 s on 4 vCPUs (AMD EPYC).", "Our DFT code, r²SCAN+rVV10 single point, 5 runs (24 atoms): from 11 s (24 k-points, light settings) to 46 s (24 k-points, spin-polarised, light settings) on 16 vCPUs (Intel Xeon), summing to 1.9 min.", "Our DFT code, r²SCAN+rVV10 relaxation, 2 runs (24 atoms): 30 s (60 k-points, 2 steps) and 38 s (24 k-points, 7 steps) on 16 vCPUs (Intel Xeon).", "Our DFT code, r²SCAN+rVV10 single point with band energies, 2 runs (24 atoms, 36 k-points): 41 s (bands at 19 k-points) and 64 s (bands at 76 k-points) on 16 vCPUs (Intel Xeon).", "Our DFT code, r²SCAN+rVV10+SOC single point with band energies (24 atoms, 24 k-points, bands at 13 k-points): 93 s on 16 vCPUs (Intel Xeon).", "Together these used 1.7 vCPU-hours."]}}